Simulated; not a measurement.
{"material": "NbAl₃ on diamond(111)", "family": "contacts to diamond", "design": {"semiconductor": "diamond", "face": "(111)", "contact": "NbAl3", "termination": null}, "name": "NbAl₃ on diamond(111)", "semiconductor": "diamond", "semiconductor_face": "(111)", "contact": "NbAl3", "contact_structure": "D0₂₂", "contact_space_group": "I4/mmm", "spin": "none, so any magnetic order is left out", "terminating_element": null, "segregated_element": null, "method": "Periodic cells of alternating semiconductor and contact, each with two interfaces and its own orientation of the contact, which takes the strain. The learned potential PET-MAD chose each cell's endings and arrangement. Our DFT code then relaxed all but the semiconductor's middle in r²SCAN (PAW, 480 eV). A barrier joins r²SCAN's Fermi level to the bulk's HSE06 band edges through the electrostatic potential in that middle, with spin–orbit coupling in the valence edge. It and the interface energy are means of the cell's two interfaces. The interface energy is against the bulk semiconductor and the strained contact, whose strain energy is the learned potential's, at the chemical potentials given, which are in the middle of any range that is left free, and against the pure element for any added atoms. That with no reservoir has each cell at the potentials that favour it least, of those that the two crystals allow. A relaxation has settled once its forces are under 0.12 eV/Å and the next step promises under 0.03 eV, or once they are under 0.35 eV/Å and two steps have gained under 0.03 eV.", "check_against_measurements": {"summary": "This method failed its comparison with measurements on such contacts. Against published hole barriers of 38 contacts on bare or terminated diamond, it was 0.62 eV off (root mean square), and 0.31 eV too high on average. The difference between two contacts or terminations was 0.66 eV off, which ties with the 0.67 eV of predicting none. Compounds and interface energies are unchecked. That comparison came before terminated faces were made to keep their order, and a rerun of most of those cases was no better. The calculated gap is 5.30 eV, against a measured 5.47 (as quoted by Baumann and Nemanich, Journal of Applied Physics 83, 2072, 1998). So these values are this method's, and aren't known to be a real contact's.", "properties": {}}, "notes": ["every interface is clean and at 0 K; the search lets the outer 3 to 4 Å of each crystal mix, which for a reactive metal can take up most or all of the contact, as that may be only 11 Å thick", "the search is short and can miss the lowest arrangement, and the barriers have no image lowering or band bending", "the k-mesh is shifted to leave out the zone's centre, so states at a band's very edge aren't sampled; a negative barrier means that the Fermi level lies in the band, and its size is rough", "VASP supplied the band edges' small steps from the k-mesh to the true extrema, and the spin–orbit shift"], "electron_barrier_eV": 4.44, "hole_barrier_eV": 0.85, "hse06_band_gap_eV": 5.3, "interface_energy_J_per_m2": 3.35, "interface_energy_with_no_reservoir_J_per_m2": 3.63, "values_are": "means over the cells", "cells_without_a_result": 0, "barrier_standard_error_eV": 0.07, "barrier_standard_error_is": "from the 0.14 eV by which such a contact's cells usually scatter", "chemical_potentials_against_the_elements_eV": {"C": 0.0, "Nb": -0.96, "Al": -0.32}, "cells": [{"contact_face": "(101)", "contact_strains_percent": [3.8, -2.1], "area_angstrom2": 54.9, "formula": "C222Al36Nb9", "electron_barrier_eV": 4.52, "hole_barrier_eV": 0.78, "interface_energy_J_per_m2": 3.62, "k_mesh": [6, 4, 1], "largest_force_eV_per_angstrom": 0.225, "relaxation_settled": true, "thickest_mixed_layer_angstrom": 0.2, "contact_atoms": 45, "contact_atoms_over_3.6_angstrom_from_the_semiconductors": 23, "structure_from_the_learned_potential": {"lattice_angstrom": [[-5.035, 0.0, 0.0], [-1.259, -10.902, 0.0], [-0.919, -2.634, 36.171]], "species": ["Nb", "Nb", "Nb", "Al", "Al", "Al", "Al", "Al", "Al", "Al", "C", "Al", "Al", "C", "C", "C", "C", "C", "C", "C", "C", "C", "C", "C", "C", "C", "C", "C", "C", "C", "C", "C", "C", "C", "C", "C", "C", "C", "C", "C", "C", "C", "C", "C", "C", "C", "C", "C", "C", "C", "C", "C", "C", "C", "C", "C", "C", "C", "C", "C", "C", "C", "C", "C", "C", "C", "C", "C", "C", "C", "C", "C", "C", "C", "C", "C", "C", "C", "C", "C", "C", "C", "C", "C", "C", "C", "C", "C", "C", "C", "C", "C", "C", "C", "C", "C", "C", "C", "C", "C", "C", "C", "C", "C", "C", "C", "C", "C", "C", "C", "C", "C", "C", "C", "C", "C", "C", "C", "C", "C", "C", "C", "C", "C", "C", "C", "C", "C", "C", "C", "C", "C", "C", "C", "C", "C", "C", "C", "C", "C", "C", "C", "C", "C", "C", "C", "C", "C", "C", "C", "C", "C", "C", "C", "C", "C", "C", "C", "C", "C", "C", "C", "C", "C", "C", "C", "C", "C", "C", "C", "C", "C", "C", "C", "C", "C", "C", "C", "C", "C", "C", "C", "C", "C", "C", "C", "C", "C", "C", "C", "C", "C", "C", "C", "C", "C", "C", "C", "C", "C", "C", "C", "C", "C", "C", "C", "C", "C", "C", "C", "C", "C", "C", "C", "C", "C", "C", "C", "C", "C", "C", "C", "C", "C", "C", "C", "C", "C", "C", "C", "C", "C", "C", "Al", "Al", "C", "Al", "Al", "Al", "Al", "Al", "Al", "Al", "Nb", "Nb", "Nb", "Al", "Al", "Al", "Al", "Al", "Al", "Al", "Al", "Al", "Nb", "Nb", "Nb", "Al", "Al", "Al", "Al", "Al", "Al", "Al", "Al", "Al"], "cartesian_positions_angstrom": [[-0.976, -4.728, -14.582], [-4.815, -8.412, -14.578], [-2.314, -1.085, -14.494], [-3.551, -5.941, -13.96], [-2.313, -9.41, -13.783], [-4.886, -2.104, -13.8], [-1.169, -6.703, -12.686], [-5.033, -10.353, -12.346], [-2.019, -3.41, -12.378], [-4.511, -4.216, -12.405], [-3.68, -2.257, -12.201], [-3.779, -7.925, -12.083], [-1.402, -0.76, -12.05], [-3.773, -2.168, -10.609], [-1.253, -6.542, -10.585], [-6.299, -10.887, -10.559], [-2.522, -4.357, -10.539], [-1.265, -2.186, -10.534], [-3.784, -6.554, -10.51], [-2.534, -8.701, -10.525], [-3.783, -10.892, -10.515], [-5.024, -4.363, -10.505], [-5.022, -8.724, -10.514], [-2.516, -5.818, -10.092], [-1.26, -7.991, -10.077], [-5.037, -5.823, -10.053], [-5.037, -1.444, -10.072], [-2.522, -10.145, -10.054], [-1.253, -3.642, -10.035], [-5.039, -10.168, -10.03], [-2.522, -1.45, -10.03], [-3.766, -3.636, -10.027], [-3.777, -7.997, -9.963], [-2.516, -5.807, -8.483], [-5.042, -5.817, -8.474], [-5.03, -1.463, -8.485], [-2.518, -10.172, -8.47], [-1.261, -7.993, -8.471], [-2.523, -1.458, -8.472], [-3.765, -3.625, -8.475], [-1.257, -3.634, -8.468], [-5.044, -10.181, -8.461], [-3.776, -7.994, -8.434], [-1.258, -0.728, -7.979], [-3.777, -5.087, -7.971], [-5.031, -2.912, -7.963], [-1.263, -9.447, -7.96], [-1.263, -5.089, -7.96], [-3.78, -9.451, -7.948], [-3.778, -0.732, -7.958], [-2.515, -7.258, -7.965], [-2.511, -2.906, -7.954], [-5.04, -7.267, -7.954], [-5.036, -2.894, -6.419], [-3.777, -5.082, -6.423], [-1.259, -0.721, -6.432], [-1.263, -9.443, -6.418], [-3.78, -9.451, -6.408], [-1.262, -5.083, -6.414], [-3.782, -0.721, -6.413], [-2.517, -2.902, -6.413], [-2.519, -7.264, -6.42], [-5.038, -7.266, -6.415], [-5.036, -4.352, -5.916], [-3.779, -6.534, -5.91], [-2.52, -8.719, -5.9], [-2.52, -4.357, -5.903], [-1.26, -6.538, -5.904], [-0.006, 0.005, -5.904], [-1.26, -2.169, -5.903], [-5.04, -8.72, -5.899], [-3.776, -2.174, -5.9], [-2.517, -0.002, -5.902], [-1.262, -6.536, -4.363], [-5.036, -4.361, -4.373], [-3.775, -6.544, -4.37], [-2.514, -8.719, -4.359], [-5.037, -8.721, -4.361], [-1.252, -2.182, -4.362], [-2.516, -4.356, -4.361], [-1.255, -10.899, -4.361], [-3.772, -2.18, -4.358], [-2.513, 0.001, -4.361], [-5.032, -1.451, -3.849], [-2.51, -1.452, -3.851], [-5.03, -10.173, -3.851], [-1.256, -7.99, -3.847], [-2.514, -10.174, -3.848], [-3.778, -7.994, -3.851], [-5.031, -5.814, -3.854], [-2.523, -5.811, -3.853], [-3.78, -3.637, -3.851], [-1.255, -3.634, -3.851], [-5.036, -1.454, -2.313], [-2.518, -1.454, -2.313], [-5.036, -10.175, -2.313], [-1.259, -7.995, -2.313], [-2.518, -10.175, -2.313], [-3.777, -7.995, -2.313], [-5.036, -5.814, -2.313], [-2.518, -5.814, -2.313], [-3.777, -3.634, -2.313], [-1.259, -3.634, -2.313], [-3.777, -0.727, -1.799], [-1.259, -0.727, -1.799], [-3.777, -9.448, -1.799], [-5.036, -7.268, -1.799], [-1.259, -9.448, -1.799], [-2.518, -7.268, -1.799], [-3.777, -5.088, -1.799], [-1.259, -5.088, -1.799], [-2.518, -2.907, -1.799], [-5.036, -2.907, -1.799], [-3.777, -0.727, -0.257], [-1.259, -0.727, -0.257], [-3.777, -9.448, -0.257], [-5.036, -7.268, -0.257], [-1.259, -9.448, -0.257], [-2.518, -7.268, -0.257], [-3.777, -5.088, -0.257], [-1.259, -5.088, -0.257], [-2.518, -2.907, -0.257], [-5.036, -2.907, -0.257], [-3.777, -10.902, 0.257], [-1.259, -10.902, 0.257], [-2.518, -8.722, 0.257], [-3.777, -6.541, 0.257], [-5.036, -8.722, 0.257], [-1.259, -6.541, 0.257], [-2.518, -4.361, 0.257], [-5.036, -4.361, 0.257], [-1.259, -2.18, 0.257], [-3.777, -2.18, 0.257], [-3.777, -10.902, 1.799], [-1.259, -10.902, 1.799], [-2.518, -8.722, 1.799], [-3.777, -6.541, 1.799], [-5.036, -8.722, 1.799], [-1.259, -6.541, 1.799], [-2.518, -4.361, 1.799], [-5.036, -4.361, 1.799], [-1.259, -2.18, 1.799], [-3.777, -2.18, 1.799], [-2.518, -10.175, 2.313], [-5.036, -10.175, 2.313], [-1.259, -7.995, 2.313], [-2.518, -5.814, 2.313], [-3.777, -7.995, 2.313], [-5.036, -5.814, 2.313], [-1.259, -3.634, 2.313], [-3.777, -3.634, 2.313], [-5.036, -1.454, 2.313], [-2.518, -1.454, 2.313], [-2.522, -10.176, 3.853], [-5.035, -10.178, 3.854], [-1.263, -8.003, 3.85], [-2.519, -5.815, 3.849], [-3.779, -7.996, 3.854], [-5.036, -5.817, 3.847], [-1.261, -3.633, 3.851], [-3.774, -3.628, 3.847], [-5.039, -1.452, 3.85], [-2.517, -1.452, 3.853], [-2.518, -2.905, 4.366], [-5.035, -2.903, 4.361], [-5.042, -7.27, 4.363], [-1.259, -0.725, 4.368], [-1.261, -9.456, 4.367], [-2.518, -7.271, 4.362], [-3.78, -0.729, 4.364], [-3.779, -5.083, 4.355], [-1.259, -5.09, 4.363], [-3.779, -9.45, 4.36], [-2.517, -2.905, 5.903], [-5.035, -2.907, 5.903], [-3.777, -5.089, 5.895], [-1.258, -5.089, 5.9], [-1.259, -0.726, 5.911], [-2.522, -7.264, 5.901], [-1.26, -9.447, 5.911], [-5.038, -7.264, 5.907], [-3.776, -0.725, 5.908], [-3.777, -9.439, 5.904], [-2.517, -4.363, 6.408], [-3.776, -6.542, 6.419], [-5.036, -4.361, 6.409], [-1.266, -6.543, 6.419], [-5.039, -8.717, 6.42], [-5.036, 0.003, 6.42], [-2.516, -8.715, 6.42], [-1.261, -2.18, 6.415], [-2.518, 0.01, 6.424], [-3.772, -2.18, 6.418], [-5.03, -4.357, 7.939], [-2.517, -4.365, 7.95], [-3.776, -6.547, 7.961], [-6.296, -10.902, 7.964], [-5.045, -8.722, 7.966], [-1.266, -6.541, 7.964], [-2.514, -8.728, 7.966], [-1.257, -2.174, 7.959], [-3.772, -2.181, 7.962], [-3.776, -10.905, 7.977], [-5.037, -5.807, 8.435], [-1.256, -3.635, 8.44], [-3.773, -3.635, 8.454], [-3.776, -8.003, 8.471], [-5.026, -1.453, 8.471], [-5.046, -10.174, 8.474], [-2.521, -5.817, 8.48], [-1.266, -7.995, 8.488], [-2.517, -1.457, 8.488], [-2.512, -10.177, 8.487], [-5.039, -5.802, 9.964], [-1.254, -3.653, 9.983], [-3.781, -3.647, 10.006], [-5.042, -10.178, 10.035], [-3.784, -7.996, 10.045], [-5.024, -1.45, 10.054], [-2.523, -10.179, 10.057], [-1.265, -7.986, 10.073], [-2.527, -5.817, 10.095], [-2.518, -1.459, 10.088], [-5.029, -2.917, 10.493], [-5.04, -7.256, 10.502], [-3.784, -9.453, 10.514], [-1.247, -5.092, 10.502], [-3.794, -5.08, 10.527], [-2.527, -2.929, 10.51], [-3.775, -0.717, 10.552], [-1.247, -0.735, 10.555], [-2.526, -7.28, 10.569], [-1.276, -9.438, 10.615], [-4.934, -6.082, 12.09], [-1.231, -3.352, 12.122], [-1.236, -9.49, 12.225], [-4.316, -10.33, 12.231], [-3.755, -3.75, 12.347], [-0.39, -0.645, 12.463], [-2.67, -7.811, 12.573], [-5.246, -8.594, 13.736], [-2.715, -1.569, 13.872], [-1.576, -5.26, 13.895], [-2.81, -9.896, 14.448], [-5.257, -2.599, 14.514], [-4.049, -6.238, 14.6], [-2.846, -3.652, 15.507], [-5.354, -10.851, 15.4], [-1.617, -7.318, 15.527], [-1.587, -1.058, 16.306], [-4.141, -8.363, 16.329], [-5.396, -4.687, 16.343], [-4.181, -2.106, 17.167], [-1.695, -9.434, 17.189], [-2.945, -5.763, 17.233], [-1.734, -3.16, 18.078], [-4.255, -10.479, 18.053], [-5.52, -6.809, 18.09], [-4.312, -4.191, 18.957], [-0.522, -0.621, 18.92], [-3.064, -7.865, 18.956], [-3.104, -1.669, 19.84], [-5.645, -8.952, 19.787], [-1.877, -5.252, 19.842], [-0.635, -2.695, 20.682], [-3.114, -10.044, 20.622], [-4.405, -6.312, 20.69]]}, "structure_relaxed_in_r2scan": {"lattice_angstrom": [[-5.035, 0.0, 0.0], [-1.259, -10.902, 0.0], [-0.894, -2.591, 36.228]], "species": ["Nb", "Nb", "Nb", "Al", "Al", "Al", "Al", "Al", "Al", "Al", "C", "Al", "Al", "C", "C", "C", "C", "C", "C", "C", "C", "C", "C", "C", "C", "C", "C", "C", "C", "C", "C", "C", "C", "C", "C", "C", "C", "C", "C", "C", "C", "C", "C", "C", "C", "C", "C", "C", "C", "C", "C", "C", "C", "C", "C", "C", "C", "C", "C", "C", "C", "C", "C", "C", "C", "C", "C", "C", "C", "C", "C", "C", "C", "C", "C", "C", "C", "C", "C", "C", "C", "C", "C", "C", "C", "C", "C", "C", "C", "C", "C", "C", "C", "C", "C", "C", "C", "C", "C", "C", "C", "C", "C", "C", "C", "C", "C", "C", "C", "C", "C", "C", "C", "C", "C", "C", "C", "C", "C", "C", "C", "C", "C", "C", "C", "C", "C", "C", "C", "C", "C", "C", "C", "C", "C", "C", "C", "C", "C", "C", "C", "C", "C", "C", "C", "C", "C", "C", "C", "C", "C", "C", "C", "C", "C", "C", "C", "C", "C", "C", "C", "C", "C", "C", "C", "C", "C", "C", "C", "C", "C", "C", "C", "C", "C", "C", "C", "C", "C", "C", "C", "C", "C", "C", "C", "C", "C", "C", "C", "C", "C", "C", "C", "C", "C", "C", "C", "C", "C", "C", "C", "C", "C", "C", "C", "C", "C", "C", "C", "C", "C", "C", "C", "C", "C", "C", "C", "C", "C", "C", "C", "C", "C", "C", "C", "C", "C", "C", "C", "C", "C", "C", "C", "Al", "Al", "C", "Al", "Al", "Al", "Al", "Al", "Al", "Al", "Nb", "Nb", "Nb", "Al", "Al", "Al", "Al", "Al", "Al", "Al", "Al", "Al", "Nb", "Nb", "Nb", "Al", "Al", "Al", "Al", "Al", "Al", "Al", "Al", "Al"], "cartesian_positions_angstrom": [[-1.012, -4.754, -14.648], [-4.843, -8.412, -14.583], [-2.331, -1.125, -14.566], [-3.594, -5.907, -13.921], [-2.381, -9.454, -13.792], [-4.921, -2.092, -13.845], [-1.154, -6.665, -12.691], [-5.072, -10.272, -12.298], [-2.154, -3.523, -12.409], [-4.665, -4.161, -12.391], [-3.736, -2.272, -12.226], [-3.818, -7.946, -12.056], [-1.447, -0.85, -12.062], [-3.784, -2.172, -10.606], [-1.252, -6.551, -10.589], [-6.306, -10.893, -10.553], [-2.52, -4.354, -10.546], [-1.272, -2.19, -10.534], [-3.783, -6.548, -10.503], [-2.534, -8.712, -10.524], [-3.791, -10.902, -10.524], [-5.034, -4.359, -10.498], [-5.025, -8.737, -10.52], [-2.517, -5.818, -10.101], [-1.264, -7.997, -10.079], [-5.038, -5.82, -10.056], [-5.04, -1.454, -10.063], [-2.529, -10.155, -10.057], [-1.26, -3.639, -10.018], [-5.038, -10.174, -10.011], [-2.533, -1.461, -10.02], [-3.77, -3.634, -10.025], [-3.776, -7.999, -9.953], [-2.511, -5.812, -8.496], [-5.036, -5.82, -8.483], [-5.032, -1.449, -8.488], [-2.513, -10.17, -8.481], [-1.256, -7.988, -8.49], [-2.528, -1.454, -8.472], [-3.775, -3.62, -8.478], [-1.262, -3.627, -8.472], [-5.036, -10.178, -8.465], [-3.769, -7.986, -8.436], [-1.261, -0.723, -7.976], [-3.774, -5.086, -7.988], [-5.037, -2.9, -7.97], [-1.258, -9.441, -7.972], [-1.256, -5.086, -7.976], [-3.772, -9.446, -7.96], [-3.78, -0.725, -7.961], [-2.506, -7.258, -7.96], [-2.52, -2.904, -7.959], [-5.037, -7.265, -7.956], [-5.03, -2.904, -6.425], [-3.774, -5.088, -6.436], [-1.255, -0.726, -6.425], [-1.256, -9.444, -6.425], [-3.78, -9.447, -6.421], [-1.258, -5.084, -6.428], [-3.777, -0.726, -6.42], [-2.517, -2.903, -6.42], [-2.514, -7.262, -6.415], [-5.039, -7.266, -6.415], [-5.032, -4.361, -5.917], [-3.777, -6.537, -5.909], [-2.517, -8.722, -5.913], [-2.519, -4.36, -5.916], [-1.258, -6.534, -5.905], [0.001, 0.004, -5.91], [-1.254, -2.179, -5.911], [-5.036, -8.719, -5.901], [-3.776, -2.177, -5.903], [-2.515, 0.003, -5.912], [-1.257, -6.545, -4.364], [-5.032, -4.363, -4.372], [-3.773, -6.544, -4.366], [-2.516, -8.727, -4.372], [-5.034, -8.724, -4.36], [-1.258, -2.186, -4.369], [-2.517, -4.363, -4.372], [-1.26, -10.903, -4.368], [-3.776, -2.182, -4.363], [-2.518, -0.003, -4.371], [-5.037, -1.455, -3.854], [-2.514, -1.454, -3.854], [-5.036, -10.179, -3.854], [-1.261, -8.0, -3.853], [-2.52, -10.179, -3.854], [-3.772, -7.999, -3.854], [-5.033, -5.816, -3.856], [-2.514, -5.815, -3.854], [-3.774, -3.637, -3.855], [-1.257, -3.64, -3.856], [-5.036, -1.454, -2.313], [-2.518, -1.454, -2.313], [-5.036, -10.175, -2.313], [-1.259, -7.995, -2.313], [-2.518, -10.175, -2.313], [-3.777, -7.995, -2.313], [-5.036, -5.814, -2.313], [-2.518, -5.814, -2.313], [-3.777, -3.634, -2.313], [-1.259, -3.634, -2.313], [-3.777, -0.727, -1.799], [-1.259, -0.727, -1.799], [-3.777, -9.448, -1.799], [-5.036, -7.268, -1.799], [-1.259, -9.448, -1.799], [-2.518, -7.268, -1.799], [-3.777, -5.088, -1.799], [-1.259, -5.088, -1.799], [-2.518, -2.907, -1.799], [-5.036, -2.907, -1.799], [-3.777, -0.727, -0.257], [-1.259, -0.727, -0.257], [-3.777, -9.448, -0.257], [-5.036, -7.268, -0.257], [-1.259, -9.448, -0.257], [-2.518, -7.268, -0.257], [-3.777, -5.088, -0.257], [-1.259, -5.088, -0.257], [-2.518, -2.907, -0.257], [-5.036, -2.907, -0.257], [-3.777, -10.902, 0.257], [-1.259, -10.902, 0.257], [-2.518, -8.722, 0.257], [-3.777, -6.541, 0.257], [-5.036, -8.722, 0.257], [-1.259, -6.541, 0.257], [-2.518, -4.361, 0.257], [-5.036, -4.361, 0.257], [-1.259, -2.18, 0.257], [-3.777, -2.18, 0.257], [-3.777, -10.902, 1.799], [-1.259, -10.902, 1.799], [-2.518, -8.722, 1.799], [-3.777, -6.541, 1.799], [-5.036, -8.722, 1.799], [-1.259, -6.541, 1.799], [-2.518, -4.361, 1.799], [-5.036, -4.361, 1.799], [-1.259, -2.18, 1.799], [-3.777, -2.18, 1.799], [-2.518, -10.175, 2.313], [-5.036, -10.175, 2.313], [-1.259, -7.995, 2.313], [-2.518, -5.814, 2.313], [-3.777, -7.995, 2.313], [-5.036, -5.814, 2.313], [-1.259, -3.634, 2.313], [-3.777, -3.634, 2.313], [-5.036, -1.454, 2.313], [-2.518, -1.454, 2.313], [-2.516, -10.175, 3.854], [-5.03, -10.175, 3.855], [-1.258, -7.995, 3.854], [-2.517, -5.82, 3.853], [-3.776, -7.995, 3.855], [-5.034, -5.818, 3.854], [-1.259, -3.633, 3.855], [-3.775, -3.634, 3.854], [-5.032, -1.452, 3.856], [-2.517, -1.455, 3.855], [-2.518, -2.908, 4.371], [-5.034, -2.905, 4.366], [-5.035, -7.27, 4.372], [-1.258, -0.726, 4.367], [-1.256, -9.45, 4.364], [-2.517, -7.273, 4.371], [-3.773, -0.725, 4.372], [-3.775, -5.089, 4.365], [-1.258, -5.089, 4.362], [-3.774, -9.448, 4.372], [-2.517, -2.905, 5.914], [-5.034, -2.9, 5.907], [-3.778, -5.088, 5.904], [-1.26, -5.088, 5.903], [-1.259, -0.727, 5.91], [-2.516, -7.272, 5.912], [-1.259, -9.45, 5.905], [-5.038, -7.269, 5.914], [-3.777, -0.726, 5.916], [-3.776, -9.45, 5.916], [-2.52, -4.364, 6.416], [-3.774, -6.542, 6.419], [-5.037, -4.354, 6.41], [-1.262, -6.541, 6.427], [-5.039, -8.724, 6.425], [-5.038, 0.001, 6.424], [-2.515, -8.726, 6.428], [-1.258, -2.177, 6.428], [-2.516, -0.002, 6.432], [-3.774, -2.178, 6.431], [-5.038, -4.36, 7.946], [-2.528, -4.369, 7.959], [-3.774, -6.542, 7.962], [-6.298, -10.901, 7.967], [-5.036, -8.72, 7.969], [-1.266, -6.546, 7.974], [-2.519, -8.722, 7.972], [-1.26, -2.176, 7.975], [-3.775, -2.178, 7.98], [-3.777, -10.899, 7.986], [-5.037, -5.808, 8.444], [-1.271, -3.641, 8.444], [-3.778, -3.636, 8.471], [-3.776, -7.994, 8.478], [-5.032, -1.448, 8.485], [-5.049, -10.171, 8.48], [-2.521, -5.816, 8.491], [-1.262, -8.005, 8.49], [-2.516, -1.453, 8.498], [-2.511, -10.173, 8.494], [-5.037, -5.808, 9.968], [-1.26, -3.654, 9.981], [-3.781, -3.638, 10.034], [-5.04, -10.17, 10.025], [-3.775, -7.989, 10.027], [-5.024, -1.452, 10.05], [-2.518, -10.168, 10.054], [-1.259, -7.984, 10.064], [-2.518, -5.815, 10.097], [-2.514, -1.449, 10.099], [-5.032, -2.915, 10.503], [-5.031, -7.266, 10.496], [-3.773, -9.433, 10.519], [-1.245, -5.09, 10.497], [-3.788, -5.075, 10.54], [-2.522, -2.921, 10.526], [-3.769, -0.716, 10.559], [-1.242, -0.727, 10.569], [-2.522, -7.275, 10.564], [-1.265, -9.435, 10.596], [-4.838, -6.184, 12.094], [-1.145, -3.203, 12.119], [-1.22, -9.482, 12.253], [-4.309, -10.346, 12.184], [-3.69, -3.928, 12.569], [-0.447, -0.587, 12.515], [-2.669, -7.938, 12.504], [-5.232, -8.623, 13.786], [-2.769, -1.531, 13.884], [-1.512, -5.213, 13.875], [-2.854, -9.889, 14.556], [-5.321, -2.577, 14.576], [-4.054, -6.199, 14.623], [-2.875, -3.63, 15.508], [-5.396, -10.836, 15.46], [-1.626, -7.285, 15.522], [-1.632, -1.03, 16.365], [-4.166, -8.329, 16.359], [-5.418, -4.679, 16.379], [-4.2, -2.083, 17.228], [-1.708, -9.397, 17.256], [-2.949, -5.734, 17.259], [-1.747, -3.14, 18.103], [-4.275, -10.436, 18.113], [-5.533, -6.791, 18.116], [-4.329, -4.179, 18.976], [-0.545, -0.585, 18.974], [-3.079, -7.839, 18.989], [-3.122, -1.635, 19.886], [-5.633, -8.918, 19.836], [-1.875, -5.233, 19.863], [-0.634, -2.658, 20.726], [-3.125, -9.992, 20.71], [-4.401, -6.284, 20.749]]}}, {"contact_face": "(112)", "contact_strains_percent": [5.9, -5.8], "area_angstrom2": 54.9, "formula": "C180Al36Nb10", "electron_barrier_eV": 4.43, "hole_barrier_eV": 0.87, "interface_energy_J_per_m2": 3.1, "k_mesh": [6, 4, 1], "largest_force_eV_per_angstrom": 0.348, "relaxation_settled": true, "thickest_mixed_layer_angstrom": 0.0, "contact_atoms": 46, "contact_atoms_over_3.6_angstrom_from_the_semiconductors": 32, "structure_from_the_learned_potential": {"lattice_angstrom": [[-5.035, 0.0, 0.0], [-1.259, -10.902, 0.0], [-1.674, 2.622, 32.118]], "species": ["Al", "Al", "Al", "Al", "Al", "Nb", "Al", "Nb", "Al", "Al", "Nb", "Al", "Al", "Al", "Al", "C", "C", "C", "C", "C", "C", "C", "C", "C", "C", "C", "C", "C", "C", "C", "C", "C", "C", "C", "C", "C", "C", "C", "C", "C", "C", "C", "C", "C", "C", "C", "C", "C", "C", "C", "C", "C", "C", "C", "C", "C", "C", "C", "C", "C", "C", "C", "C", "C", "C", "C", "C", "C", "C", "C", "C", "C", "C", "C", "C", "C", "C", "C", "C", "C", "C", "C", "C", "C", "C", "C", "C", "C", "C", "C", "C", "C", "C", "C", "C", "C", "C", "C", "C", "C", "C", "C", "C", "C", "C", "C", "C", "C", "C", "C", "C", "C", "C", "C", "C", "C", "C", "C", "C", "C", "C", "C", "C", "C", "C", "C", "C", "C", "C", "C", "C", "C", "C", "C", "C", "C", "C", "C", "C", "C", "C", "C", "C", "C", "C", "C", "C", "C", "C", "C", "C", "C", "C", "C", "C", "C", "C", "C", "C", "C", "C", "C", "C", "C", "C", "C", "C", "C", "C", "C", "C", "C", "C", "C", "C", "C", "C", "C", "C", "C", "C", "C", "C", "C", "C", "C", "C", "C", "C", "C", "C", "C", "C", "C", "C", "Al", "Al", "Al", "Al", "Nb", "Al", "Al", "Nb", "Al", "Nb", "Al", "Al", "Al", "Al", "Al", "Al", "Al", "Al", "Al", "Nb", "Nb", "Al", "Al", "Al", "Al", "Al", "Al", "Nb", "Nb", "Al", "Al"], "cartesian_positions_angstrom": [[-5.756, -9.208, -12.664], [-2.779, -5.13, -12.692], [-5.206, -3.747, -12.665], [-4.9, -1.051, -12.643], [-5.408, -6.436, -12.657], [-2.537, -2.377, -12.558], [-3.432, -10.608, -12.494], [-3.098, -7.894, -12.567], [-1.312, -7.795, -10.51], [-3.752, -3.766, -10.487], [-1.314, -5.074, -10.4], [-3.836, -6.437, -10.3], [-3.572, -0.954, -10.268], [-1.162, -2.308, -10.218], [-3.634, -9.347, -10.164], [-5.038, -1.454, -8.507], [-2.534, -10.154, -8.522], [-5.022, -10.177, -8.517], [-1.256, -8.001, -8.49], [-2.528, -5.817, -8.486], [-2.509, -1.468, -8.483], [-5.037, -5.809, -8.481], [-3.775, -3.624, -8.461], [-1.255, -3.628, -8.473], [-3.791, -7.987, -8.463], [-1.261, -9.455, -8.047], [-1.263, -0.706, -8.028], [-1.263, -5.086, -8.011], [-3.772, -0.726, -8.001], [-5.046, -7.266, -7.98], [-3.777, -5.074, -7.98], [-2.521, -7.274, -7.988], [-5.024, -2.899, -7.968], [-2.522, -2.91, -7.971], [-3.779, -9.451, -7.962], [-1.251, -9.455, -6.438], [-1.261, -0.716, -6.429], [-5.034, -7.264, -6.411], [-5.038, -2.902, -6.412], [-1.254, -5.091, -6.418], [-3.775, -5.094, -6.419], [-2.516, -7.275, -6.418], [-3.785, -0.722, -6.421], [-3.784, -9.446, -6.415], [-2.515, -2.907, -6.413], [-2.524, 0.003, -5.913], [-1.259, -6.545, -5.91], [-1.259, -2.174, -5.913], [-2.516, -8.731, -5.914], [-3.773, -6.543, -5.904], [-6.3, -10.896, -5.916], [-2.516, -4.364, -5.914], [-5.03, -4.359, -5.912], [-5.039, -8.719, -5.912], [-3.776, -2.178, -5.914], [-1.256, -2.176, -4.368], [-3.773, -6.541, -4.366], [-2.514, -0.006, -4.368], [-1.254, -6.533, -4.367], [-2.507, -4.364, -4.37], [-3.773, -2.184, -4.37], [-5.037, -8.728, -4.365], [-5.034, -4.362, -4.368], [-2.514, -8.721, -4.367], [0.0, -0.001, -4.367], [-5.031, -1.455, -3.856], [-2.516, -1.457, -3.854], [-5.033, -10.181, -3.852], [-1.257, -7.992, -3.856], [-2.516, -10.175, -3.854], [-3.776, -7.996, -3.857], [-5.028, -5.812, -3.85], [-2.515, -5.814, -3.851], [-3.77, -3.642, -3.856], [-1.254, -3.631, -3.854], [-5.036, -1.454, -2.313], [-2.518, -1.454, -2.313], [-5.036, -10.175, -2.313], [-1.259, -7.995, -2.313], [-2.518, -10.175, -2.313], [-3.777, -7.995, -2.313], [-5.036, -5.814, -2.313], [-2.518, -5.814, -2.313], [-3.777, -3.634, -2.313], [-1.259, -3.634, -2.313], [-3.777, -0.727, -1.799], [-1.259, -0.727, -1.799], [-3.777, -9.448, -1.799], [-5.036, -7.268, -1.799], [-1.259, -9.448, -1.799], [-2.518, -7.268, -1.799], [-3.777, -5.088, -1.799], [-1.259, -5.088, -1.799], [-2.518, -2.907, -1.799], [-5.036, -2.907, -1.799], [-3.777, -0.727, -0.257], [-1.259, -0.727, -0.257], [-3.777, -9.448, -0.257], [-5.036, -7.268, -0.257], [-1.259, -9.448, -0.257], [-2.518, -7.268, -0.257], [-3.777, -5.088, -0.257], [-1.259, -5.088, -0.257], [-2.518, -2.907, -0.257], [-5.036, -2.907, -0.257], [-3.777, -10.902, 0.257], [-1.259, -10.902, 0.257], [-2.518, -8.722, 0.257], [-3.777, -6.541, 0.257], [-5.036, -8.722, 0.257], [-1.259, -6.541, 0.257], [-2.518, -4.361, 0.257], [-5.036, -4.361, 0.257], [-1.259, -2.18, 0.257], [-3.777, -2.18, 0.257], [-3.777, -10.902, 1.799], [-1.259, -10.902, 1.799], [-2.518, -8.722, 1.799], [-3.777, -6.541, 1.799], [-5.036, -8.722, 1.799], [-1.259, -6.541, 1.799], [-2.518, -4.361, 1.799], [-5.036, -4.361, 1.799], [-1.259, -2.18, 1.799], [-3.777, -2.18, 1.799], [-2.518, -10.175, 2.313], [-5.036, -10.175, 2.313], [-1.259, -7.995, 2.313], [-2.518, -5.814, 2.313], [-3.777, -7.995, 2.313], [-5.036, -5.814, 2.313], [-1.259, -3.634, 2.313], [-3.777, -3.634, 2.313], [-5.036, -1.454, 2.313], [-2.518, -1.454, 2.313], [-2.517, -10.176, 3.852], [-5.036, -10.177, 3.854], [-1.259, -7.996, 3.856], [-2.517, -5.819, 3.854], [-3.776, -7.992, 3.856], [-5.036, -5.814, 3.856], [-1.257, -3.642, 3.856], [-3.775, -3.64, 3.852], [-5.036, -1.46, 3.854], [-2.517, -1.46, 3.857], [-3.776, -9.446, 4.362], [-2.516, -2.915, 4.366], [-2.514, -7.269, 4.371], [-5.033, -2.916, 4.366], [-1.256, -0.728, 4.362], [-1.26, -5.094, 4.371], [-1.258, -9.451, 4.364], [-5.038, -7.266, 4.371], [-3.778, -0.729, 4.36], [-3.774, -5.09, 4.371], [-3.777, -9.45, 5.905], [-2.514, -2.906, 5.909], [-5.036, -2.914, 5.911], [-2.515, -7.273, 5.915], [-1.258, -9.454, 5.908], [-3.774, -0.731, 5.905], [-1.26, -0.728, 5.909], [-5.036, -7.271, 5.916], [-1.259, -5.089, 5.918], [-3.776, -5.088, 5.919], [-3.778, -2.186, 6.413], [-2.514, -8.73, 6.414], [-3.775, -10.903, 6.414], [-3.772, -6.544, 6.406], [-5.038, -8.725, 6.415], [0.005, -0.006, 6.409], [-1.254, -2.183, 6.415], [-2.515, -4.357, 6.42], [-5.038, -4.369, 6.432], [-1.26, -6.536, 6.431], [-3.776, -6.541, 7.953], [-1.267, -2.187, 7.972], [-3.769, -2.185, 7.972], [-3.774, -10.913, 7.978], [-5.038, -8.714, 7.982], [-2.508, -8.722, 7.984], [-2.525, -4.364, 7.999], [-6.292, -10.905, 8.009], [-5.038, -4.384, 8.03], [-1.26, -6.54, 8.038], [-2.517, -1.466, 8.459], [-3.767, -8.006, 8.459], [-5.033, -1.463, 8.471], [-2.515, -10.181, 8.48], [-5.027, -10.171, 8.48], [-3.789, -3.63, 8.484], [-1.263, -7.989, 8.487], [-1.262, -3.633, 8.502], [-2.533, -5.813, 8.506], [-5.022, -5.841, 8.516], [-3.91, -6.635, 10.15], [-5.128, -2.775, 10.227], [-2.716, -4.133, 10.273], [-3.706, -9.539, 10.306], [-6.224, -10.905, 10.399], [-2.533, -1.313, 10.487], [-1.191, -8.191, 10.507], [-4.447, -8.092, 12.564], [-4.112, -5.377, 12.487], [-3.749, -2.701, 12.56], [-2.137, -9.544, 12.654], [-1.384, -4.027, 12.642], [-1.081, -1.33, 12.664], [-4.763, -10.851, 12.692], [-1.787, -6.767, 12.656], [-5.341, -6.693, 14.895], [-4.704, -1.26, 14.914], [-2.98, -8.061, 14.915], [-2.327, -2.624, 14.89], [-3.294, -10.791, 14.938], [-2.65, -5.345, 14.87], [-5.662, -9.429, 14.933], [-4.992, -3.997, 14.917], [-4.228, -9.363, 17.198], [-3.558, -3.934, 17.183], [-1.852, -10.738, 17.226], [-1.197, -5.3, 17.197], [-0.89, -2.569, 17.18], [-1.536, -8.015, 17.243], [-3.256, -1.199, 17.2], [-3.881, -6.668, 17.215]]}, "structure_relaxed_in_r2scan": {"lattice_angstrom": [[-5.035, 0.0, 0.0], [-1.259, -10.902, 0.0], [-1.813, 2.629, 32.126]], "species": ["Al", "Al", "Al", "Al", "Al", "Nb", "Al", "Nb", "Al", "Al", "Nb", "Al", "Al", "Al", "Al", "C", "C", "C", "C", "C", "C", "C", "C", "C", "C", "C", "C", "C", "C", "C", "C", "C", "C", "C", "C", "C", "C", "C", "C", "C", "C", "C", "C", "C", "C", "C", "C", "C", "C", "C", "C", "C", "C", "C", "C", "C", "C", "C", "C", "C", "C", "C", "C", "C", "C", "C", "C", "C", "C", "C", "C", "C", "C", "C", "C", "C", "C", "C", "C", "C", "C", "C", "C", "C", "C", "C", "C", "C", "C", "C", "C", "C", "C", "C", "C", "C", "C", "C", "C", "C", "C", "C", "C", "C", "C", "C", "C", "C", "C", "C", "C", "C", "C", "C", "C", "C", "C", "C", "C", "C", "C", "C", "C", "C", "C", "C", "C", "C", "C", "C", "C", "C", "C", "C", "C", "C", "C", "C", "C", "C", "C", "C", "C", "C", "C", "C", "C", "C", "C", "C", "C", "C", "C", "C", "C", "C", "C", "C", "C", "C", "C", "C", "C", "C", "C", "C", "C", "C", "C", "C", "C", "C", "C", "C", "C", "C", "C", "C", "C", "C", "C", "C", "C", "C", "C", "C", "C", "C", "C", "C", "C", "C", "C", "C", "C", "Al", "Al", "Al", "Al", "Nb", "Al", "Al", "Nb", "Al", "Nb", "Al", "Al", "Al", "Al", "Al", "Al", "Al", "Al", "Al", "Nb", "Nb", "Al", "Al", "Al", "Al", "Al", "Al", "Nb", "Nb", "Al", "Al"], "cartesian_positions_angstrom": [[-5.724, -9.263, -12.667], [-2.77, -5.153, -12.65], [-5.185, -3.755, -12.648], [-4.82, -1.071, -12.644], [-5.382, -6.461, -12.619], [-2.479, -2.385, -12.609], [-3.353, -10.635, -12.511], [-3.07, -7.93, -12.584], [-1.259, -7.825, -10.518], [-3.75, -3.736, -10.503], [-1.326, -5.06, -10.432], [-3.829, -6.431, -10.285], [-3.599, -0.866, -10.215], [-1.203, -2.271, -10.203], [-3.596, -9.304, -10.116], [-5.034, -1.456, -8.497], [-2.53, -10.154, -8.499], [-5.018, -10.178, -8.479], [-1.245, -7.997, -8.485], [-2.53, -5.82, -8.486], [-2.502, -1.461, -8.485], [-5.031, -5.816, -8.479], [-3.775, -3.626, -8.466], [-1.258, -3.634, -8.472], [-3.78, -7.984, -8.464], [-1.255, -9.45, -8.033], [-1.255, -0.706, -8.02], [-1.258, -5.095, -7.99], [-3.766, -0.727, -7.976], [-5.037, -7.268, -7.978], [-3.778, -5.076, -7.981], [-2.509, -7.273, -7.98], [-5.026, -2.909, -7.986], [-2.524, -2.91, -7.971], [-3.775, -9.448, -7.933], [-1.246, -9.458, -6.437], [-1.248, -0.722, -6.439], [-5.035, -7.26, -6.42], [-5.039, -2.902, -6.425], [-1.257, -5.079, -6.414], [-3.782, -5.087, -6.42], [-2.51, -7.269, -6.418], [-3.774, -0.733, -6.42], [-3.779, -9.449, -6.403], [-2.517, -2.905, -6.42], [-2.511, -0.005, -5.919], [-1.256, -6.533, -5.912], [-1.26, -2.175, -5.919], [-2.507, -8.728, -5.921], [-3.772, -6.54, -5.914], [-6.289, -10.905, -5.918], [-2.52, -4.359, -5.915], [-5.035, -4.355, -5.911], [-5.036, -8.717, -5.913], [-3.778, -2.184, -5.908], [-1.261, -2.172, -4.372], [-3.769, -6.543, -4.368], [-2.516, -0.003, -4.374], [-1.255, -6.539, -4.365], [-2.511, -4.363, -4.37], [-3.78, -2.182, -4.363], [-5.034, -8.727, -4.369], [-5.039, -4.359, -4.365], [-2.511, -8.719, -4.375], [-0.002, 0.006, -4.369], [-5.037, -1.448, -3.854], [-2.521, -1.451, -3.852], [-5.032, -10.18, -3.856], [-1.253, -7.996, -3.855], [-2.521, -10.172, -3.858], [-3.774, -7.998, -3.857], [-5.028, -5.813, -3.855], [-2.514, -5.812, -3.852], [-3.773, -3.64, -3.858], [-1.258, -3.628, -3.856], [-5.036, -1.454, -2.313], [-2.518, -1.454, -2.313], [-5.036, -10.175, -2.313], [-1.259, -7.995, -2.313], [-2.518, -10.175, -2.313], [-3.777, -7.995, -2.313], [-5.036, -5.814, -2.313], [-2.518, -5.814, -2.313], [-3.777, -3.634, -2.313], [-1.259, -3.634, -2.313], [-3.777, -0.727, -1.799], [-1.259, -0.727, -1.799], [-3.777, -9.448, -1.799], [-5.036, -7.268, -1.799], [-1.259, -9.448, -1.799], [-2.518, -7.268, -1.799], [-3.777, -5.088, -1.799], [-1.259, -5.088, -1.799], [-2.518, -2.907, -1.799], [-5.036, -2.907, -1.799], [-3.777, -0.727, -0.257], [-1.259, -0.727, -0.257], [-3.777, -9.448, -0.257], [-5.036, -7.268, -0.257], [-1.259, -9.448, -0.257], [-2.518, -7.268, -0.257], [-3.777, -5.088, -0.257], [-1.259, -5.088, -0.257], [-2.518, -2.907, -0.257], [-5.036, -2.907, -0.257], [-3.777, -10.902, 0.257], [-1.259, -10.902, 0.257], [-2.518, -8.722, 0.257], [-3.777, -6.541, 0.257], [-5.036, -8.722, 0.257], [-1.259, -6.541, 0.257], [-2.518, -4.361, 0.257], [-5.036, -4.361, 0.257], [-1.259, -2.18, 0.257], [-3.777, -2.18, 0.257], [-3.777, -10.902, 1.799], [-1.259, -10.902, 1.799], [-2.518, -8.722, 1.799], [-3.777, -6.541, 1.799], [-5.036, -8.722, 1.799], [-1.259, -6.541, 1.799], [-2.518, -4.361, 1.799], [-5.036, -4.361, 1.799], [-1.259, -2.18, 1.799], [-3.777, -2.18, 1.799], [-2.518, -10.175, 2.313], [-5.036, -10.175, 2.313], [-1.259, -7.995, 2.313], [-2.518, -5.814, 2.313], [-3.777, -7.995, 2.313], [-5.036, -5.814, 2.313], [-1.259, -3.634, 2.313], [-3.777, -3.634, 2.313], [-5.036, -1.454, 2.313], [-2.518, -1.454, 2.313], [-2.517, -10.176, 3.855], [-5.037, -10.183, 3.853], [-1.261, -7.998, 3.855], [-2.518, -5.811, 3.856], [-3.777, -7.996, 3.856], [-5.035, -5.815, 3.858], [-1.258, -3.633, 3.854], [-3.776, -3.634, 3.852], [-5.037, -1.452, 3.856], [-2.515, -1.452, 3.857], [-3.78, -9.45, 4.369], [-2.517, -2.907, 4.368], [-2.516, -7.266, 4.366], [-5.034, -2.908, 4.372], [-1.258, -0.725, 4.374], [-1.258, -5.086, 4.371], [-1.256, -9.452, 4.368], [-5.04, -7.27, 4.369], [-3.776, -0.731, 4.371], [-3.777, -5.084, 4.369], [-3.778, -9.447, 5.915], [-2.517, -2.904, 5.912], [-5.034, -2.918, 5.918], [-2.515, -7.266, 5.911], [-1.258, -9.453, 5.913], [-3.776, -0.727, 5.916], [-1.257, -0.732, 5.92], [-5.042, -7.263, 5.916], [-1.258, -5.091, 5.921], [-3.777, -5.085, 5.913], [-3.781, -2.182, 6.419], [-2.514, -8.722, 6.419], [-3.773, -10.901, 6.421], [-3.774, -6.54, 6.406], [-5.041, -8.72, 6.42], [0.001, -0.003, 6.417], [-1.252, -2.188, 6.425], [-2.514, -4.357, 6.42], [-5.039, -4.369, 6.439], [-1.266, -6.538, 6.44], [-3.775, -6.544, 7.936], [-1.268, -2.18, 7.985], [-3.773, -2.182, 7.971], [-3.773, -10.916, 7.982], [-5.041, -8.721, 7.982], [-2.513, -8.721, 7.978], [-2.518, -4.362, 7.976], [-6.295, -10.901, 7.992], [-5.033, -4.384, 8.019], [-1.265, -6.541, 8.037], [-2.521, -1.466, 8.464], [-3.772, -8.009, 8.464], [-5.037, -1.458, 8.476], [-2.52, -10.175, 8.478], [-5.024, -10.175, 8.486], [-3.785, -3.632, 8.485], [-1.268, -7.995, 8.486], [-1.252, -3.633, 8.497], [-2.536, -5.81, 8.483], [-5.022, -5.839, 8.5], [-3.953, -6.687, 10.116], [-5.09, -2.818, 10.204], [-2.693, -4.218, 10.218], [-3.721, -9.56, 10.284], [-6.224, -10.932, 10.434], [-2.541, -1.353, 10.502], [-1.256, -8.166, 10.519], [-4.477, -8.063, 12.585], [-4.194, -5.359, 12.512], [-3.809, -2.707, 12.608], [-2.166, -9.533, 12.62], [-1.467, -4.021, 12.645], [-1.103, -1.337, 12.648], [-4.778, -10.84, 12.65], [-1.823, -6.731, 12.67], [-5.403, -6.695, 14.899], [-4.774, -1.256, 14.923], [-3.036, -8.059, 14.92], [-2.4, -2.621, 14.899], [-3.355, -10.787, 14.929], [-2.728, -5.343, 14.909], [-5.708, -9.422, 14.918], [-5.062, -3.987, 14.928], [-4.298, -9.378, 17.2], [-3.651, -3.942, 17.21], [-1.924, -10.744, 17.227], [-1.287, -5.305, 17.207], [-0.969, -2.577, 17.198], [-1.596, -8.021, 17.219], [-3.327, -1.207, 17.203], [-3.956, -6.67, 17.23]]}}, {"contact_face": "(112)", "contact_strains_percent": [5.9, -5.8], "area_angstrom2": 54.9, "formula": "C200Al36Nb12", "electron_barrier_eV": 4.3, "hole_barrier_eV": 0.99, "interface_energy_J_per_m2": 3.03, "k_mesh": [6, 4, 1], "largest_force_eV_per_angstrom": 0.214, "relaxation_settled": true, "thickest_mixed_layer_angstrom": 0.0, "contact_atoms": 48, "contact_atoms_over_3.6_angstrom_from_the_semiconductors": 32, "structure_from_the_learned_potential": {"lattice_angstrom": [[-5.035, 0.0, 0.0], [-1.259, -10.902, 0.0], [0.651, -3.425, 34.408]], "species": ["Al", "Al", "Al", "Al", "Al", "Al", "Nb", "Nb", "Al", "Al", "Nb", "Al", "Nb", "Al", "Al", "Al", "C", "C", "C", "C", "C", "C", "C", "C", "C", "C", "C", "C", "C", "C", "C", "C", "C", "C", "C", "C", "C", "C", "C", "C", "C", "C", "C", "C", "C", "C", "C", "C", "C", "C", "C", "C", "C", "C", "C", "C", "C", "C", "C", "C", "C", "C", "C", "C", "C", "C", "C", "C", "C", "C", "C", "C", "C", "C", "C", "C", "C", "C", "C", "C", "C", "C", "C", "C", "C", "C", "C", "C", "C", "C", "C", "C", "C", "C", "C", "C", "C", "C", "C", "C", "C", "C", "C", "C", "C", "C", "C", "C", "C", "C", "C", "C", "C", "C", "C", "C", "C", "C", "C", "C", "C", "C", "C", "C", "C", "C", "C", "C", "C", "C", "C", "C", "C", "C", "C", "C", "C", "C", "C", "C", "C", "C", "C", "C", "C", "C", "C", "C", "C", "C", "C", "C", "C", "C", "C", "C", "C", "C", "C", "C", "C", "C", "C", "C", "C", "C", "C", "C", "C", "C", "C", "C", "C", "C", "C", "C", "C", "C", "C", "C", "C", "C", "C", "C", "C", "C", "C", "C", "C", "C", "C", "C", "C", "C", "C", "C", "C", "C", "C", "C", "C", "C", "C", "C", "C", "C", "C", "C", "C", "C", "C", "C", "C", "C", "C", "C", "Al", "Al", "Al", "Nb", "Al", "Nb", "Al", "Al", "Nb", "Nb", "Al", "Al", "Al", "Al", "Al", "Al", "Al", "Al", "Nb", "Nb", "Al", "Al", "Al", "Al", "Al", "Al", "Nb", "Nb", "Al", "Al", "Al", "Al"], "cartesian_positions_angstrom": [[-3.995, -3.975, -14.869], [-1.34, -2.627, -14.866], [-2.098, -8.09, -14.811], [-4.409, -6.695, -14.787], [-4.73, -9.437, -14.769], [-3.734, -1.269, -14.76], [-1.701, -5.333, -14.776], [-2.338, -10.823, -14.713], [-5.349, -4.057, -12.608], [-0.946, -6.821, -12.585], [-2.666, -2.694, -12.546], [-3.883, -10.862, -12.52], [-3.646, -8.145, -12.48], [-1.232, -9.466, -12.412], [-5.153, -1.358, -12.375], [-3.106, -5.386, -12.354], [-1.29, -2.18, -10.546], [-3.76, -6.547, -10.554], [-1.257, -10.895, -10.548], [-1.24, -6.533, -10.552], [-2.542, -4.331, -10.547], [-5.045, -4.366, -10.541], [-2.49, -8.74, -10.537], [-5.013, -8.727, -10.532], [-3.776, -2.181, -10.532], [-3.777, -10.907, -10.489], [-3.752, -7.998, -10.072], [-5.042, -1.451, -10.06], [-5.03, -5.814, -10.064], [-1.271, -3.636, -10.047], [-2.502, -5.817, -10.058], [-1.244, -7.989, -10.05], [-5.027, -10.183, -10.032], [-3.797, -3.627, -10.033], [-2.515, -10.189, -10.035], [-2.524, -1.45, -10.017], [-5.027, -5.823, -8.487], [-5.039, -1.453, -8.475], [-1.265, -3.64, -8.475], [-2.516, -5.816, -8.485], [-3.77, -8.001, -8.48], [-1.246, -7.996, -8.48], [-5.04, -10.168, -8.468], [-2.523, -1.457, -8.464], [-3.784, -3.637, -8.471], [-2.51, -10.174, -8.47], [-1.256, -5.095, -7.978], [-3.776, -5.092, -7.969], [-5.026, -7.272, -7.969], [-2.513, -7.275, -7.982], [-5.042, -2.91, -7.973], [-2.522, -2.91, -7.968], [-3.778, -0.723, -7.967], [-1.261, -0.728, -7.966], [-3.773, -9.45, -7.967], [-1.257, -9.446, -7.955], [-1.256, -5.085, -6.428], [-3.778, -5.081, -6.422], [-2.519, -2.914, -6.425], [-2.514, -7.267, -6.43], [-5.031, -7.265, -6.42], [-1.256, -9.453, -6.415], [-5.04, -2.902, -6.427], [-1.257, -0.74, -6.421], [-3.781, -0.735, -6.422], [-3.778, -9.454, -6.42], [-3.776, -2.188, -5.906], [-1.263, -2.19, -5.898], [-5.038, -4.355, -5.91], [-3.775, -10.913, -5.916], [-2.516, -4.364, -5.905], [-3.771, -6.536, -5.913], [-5.034, -8.719, -5.913], [-2.518, -8.722, -5.918], [-1.261, -10.91, -5.91], [-1.258, -6.538, -5.916], [-1.261, -2.182, -4.36], [-5.036, -4.364, -4.37], [-3.779, -2.181, -4.366], [-2.519, -0.002, -4.376], [-5.034, -8.725, -4.374], [-2.518, -4.368, -4.364], [-3.776, -6.546, -4.37], [-1.261, -10.9, -4.371], [-2.519, -8.724, -4.377], [-1.256, -6.549, -4.374], [-5.037, -1.451, -3.854], [-2.52, -1.452, -3.854], [-5.035, -10.177, -3.855], [-1.259, -8.002, -3.855], [-2.521, -10.176, -3.855], [-3.778, -8.0, -3.854], [-5.036, -5.818, -3.856], [-2.515, -5.824, -3.854], [-3.778, -3.637, -3.856], [-1.258, -3.639, -3.854], [-5.036, -1.454, -2.313], [-2.518, -1.454, -2.313], [-5.036, -10.175, -2.313], [-1.259, -7.995, -2.313], [-2.518, -10.175, -2.313], [-3.777, -7.995, -2.313], [-5.036, -5.814, -2.313], [-2.518, -5.814, -2.313], [-3.777, -3.634, -2.313], [-1.259, -3.634, -2.313], [-3.777, -0.727, -1.799], [-1.259, -0.727, -1.799], [-3.777, -9.448, -1.799], [-5.036, -7.268, -1.799], [-1.259, -9.448, -1.799], [-2.518, -7.268, -1.799], [-3.777, -5.088, -1.799], [-1.259, -5.088, -1.799], [-2.518, -2.907, -1.799], [-5.036, -2.907, -1.799], [-3.777, -0.727, -0.257], [-1.259, -0.727, -0.257], [-3.777, -9.448, -0.257], [-5.036, -7.268, -0.257], [-1.259, -9.448, -0.257], [-2.518, -7.268, -0.257], [-3.777, -5.088, -0.257], [-1.259, -5.088, -0.257], [-2.518, -2.907, -0.257], [-5.036, -2.907, -0.257], [-3.777, -10.902, 0.257], [-1.259, -10.902, 0.257], [-2.518, -8.722, 0.257], [-3.777, -6.541, 0.257], [-5.036, -8.722, 0.257], [-1.259, -6.541, 0.257], [-2.518, -4.361, 0.257], [-5.036, -4.361, 0.257], [-1.259, -2.18, 0.257], [-3.777, -2.18, 0.257], [-3.777, -10.902, 1.799], [-1.259, -10.902, 1.799], [-2.518, -8.722, 1.799], [-3.777, -6.541, 1.799], [-5.036, -8.722, 1.799], [-1.259, -6.541, 1.799], [-2.518, -4.361, 1.799], [-5.036, -4.361, 1.799], [-1.259, -2.18, 1.799], [-3.777, -2.18, 1.799], [-2.518, -10.175, 2.313], [-5.036, -10.175, 2.313], [-1.259, -7.995, 2.313], [-2.518, -5.814, 2.313], [-3.777, -7.995, 2.313], [-5.036, -5.814, 2.313], [-1.259, -3.634, 2.313], [-3.777, -3.634, 2.313], [-5.036, -1.454, 2.313], [-2.518, -1.454, 2.313], [-2.514, -10.174, 3.858], [-5.038, -10.179, 3.856], [-1.257, -7.997, 3.856], [-2.515, -5.816, 3.851], [-3.776, -8.0, 3.853], [-5.032, -5.819, 3.857], [-1.256, -3.631, 3.853], [-3.77, -3.636, 3.856], [-5.036, -1.448, 3.854], [-2.514, -1.457, 3.86], [-1.257, -5.086, 4.358], [-2.516, -7.272, 4.36], [-5.029, -2.902, 4.362], [-3.78, -9.454, 4.369], [-5.033, -7.274, 4.364], [-3.771, -5.091, 4.363], [-2.513, -2.909, 4.368], [-3.773, -0.728, 4.368], [-1.256, -9.45, 4.367], [-1.26, -0.724, 4.37], [-2.521, -7.272, 5.901], [-5.03, -2.911, 5.903], [-1.252, -5.087, 5.9], [-3.768, -5.089, 5.905], [-5.036, -7.267, 5.908], [-3.775, -0.73, 5.912], [-3.781, -9.451, 5.916], [-2.508, -2.912, 5.91], [-1.261, -9.455, 5.918], [-1.262, -0.732, 5.916], [-1.265, -6.54, 6.406], [-5.026, -4.361, 6.404], [-3.771, -6.544, 6.41], [-5.041, -8.72, 6.415], [-3.768, -2.186, 6.409], [-2.524, -8.724, 6.418], [-1.249, -2.186, 6.419], [-2.506, -4.365, 6.419], [-0.002, -0.012, 6.423], [-3.783, -10.902, 6.42], [-5.02, -4.366, 7.962], [-1.261, -6.538, 7.973], [-3.788, -6.544, 7.975], [-3.755, -2.186, 7.975], [-1.246, -2.178, 7.991], [-2.533, -8.732, 7.992], [-1.274, -10.904, 7.999], [-2.526, -0.002, 7.998], [-2.503, -4.369, 8.008], [-5.054, -8.724, 8.012], [-5.036, -5.813, 8.427], [-3.768, -3.634, 8.475], [-3.798, -7.999, 8.476], [-1.221, -3.634, 8.483], [-2.507, -1.447, 8.482], [-1.282, -7.987, 8.474], [-5.053, -10.172, 8.492], [-5.012, -1.485, 8.495], [-2.52, -5.83, 8.486], [-2.538, -10.19, 8.491], [-4.435, -0.43, 10.3], [-2.39, -4.45, 10.318], [-2.519, -7.236, 10.349], [-5.156, -8.575, 10.416], [-4.909, -5.857, 10.46], [-4.885, -3.118, 10.482], [-2.814, -9.892, 10.525], [-2.197, -1.754, 10.545], [-1.432, -5.896, 12.653], [-0.81, -0.483, 12.715], [-3.811, -4.539, 12.699], [-4.067, -7.276, 12.704], [-4.387, -10.012, 12.725], [-1.67, -8.63, 12.748], [-1.177, -3.19, 12.804], [-3.545, -1.832, 12.811], [-5.521, -7.314, 14.983], [-4.946, -1.866, 15.065], [-2.6, -3.244, 15.068], [-3.182, -8.686, 15.02], [-2.864, -5.964, 14.985], [-2.265, -0.51, 15.033], [-5.251, -4.583, 15.028], [-5.865, -10.035, 15.04], [-1.643, -4.65, 17.316], [-2.284, -10.099, 17.304], [-3.712, -0.553, 17.326], [-4.297, -5.996, 17.278], [-4.033, -3.275, 17.361], [-4.631, -8.728, 17.315], [-1.37, -1.918, 17.359], [-1.946, -7.366, 17.278]]}, "structure_relaxed_in_r2scan": {"lattice_angstrom": [[-5.035, 0.0, 0.0], [-1.259, -10.902, 0.0], [0.7, -3.359, 34.344]], "species": ["Al", "Al", "Al", "Al", "Al", "Al", "Nb", "Nb", "Al", "Al", "Nb", "Al", "Nb", "Al", "Al", "Al", "C", "C", "C", "C", "C", "C", "C", "C", "C", "C", "C", "C", "C", "C", "C", "C", "C", "C", "C", "C", "C", "C", "C", "C", "C", "C", "C", "C", "C", "C", "C", "C", "C", "C", "C", "C", "C", "C", "C", "C", "C", "C", "C", "C", "C", "C", "C", "C", "C", "C", "C", "C", "C", "C", "C", "C", "C", "C", "C", "C", "C", "C", "C", "C", "C", "C", "C", "C", "C", "C", "C", "C", "C", "C", "C", "C", "C", "C", "C", "C", "C", "C", "C", "C", "C", "C", "C", "C", "C", "C", "C", "C", "C", "C", "C", "C", "C", "C", "C", "C", "C", "C", "C", "C", "C", "C", "C", "C", "C", "C", "C", "C", "C", "C", "C", "C", "C", "C", "C", "C", "C", "C", "C", "C", "C", "C", "C", "C", "C", "C", "C", "C", "C", "C", "C", "C", "C", "C", "C", "C", "C", "C", "C", "C", "C", "C", "C", "C", "C", "C", "C", "C", "C", "C", "C", "C", "C", "C", "C", "C", "C", "C", "C", "C", "C", "C", "C", "C", "C", "C", "C", "C", "C", "C", "C", "C", "C", "C", "C", "C", "C", "C", "C", "C", "C", "C", "C", "C", "C", "C", "C", "C", "C", "C", "C", "C", "C", "C", "C", "C", "Al", "Al", "Al", "Nb", "Al", "Nb", "Al", "Al", "Nb", "Nb", "Al", "Al", "Al", "Al", "Al", "Al", "Al", "Al", "Nb", "Nb", "Al", "Al", "Al", "Al", "Al", "Al", "Nb", "Nb", "Al", "Al", "Al", "Al"], "cartesian_positions_angstrom": [[-3.995, -4.01, -14.802], [-1.341, -2.663, -14.803], [-2.075, -8.123, -14.75], [-4.422, -6.735, -14.757], [-4.753, -9.484, -14.712], [-3.751, -1.302, -14.716], [-1.724, -5.409, -14.776], [-2.358, -10.842, -14.743], [-5.41, -4.094, -12.595], [-0.942, -6.836, -12.565], [-2.68, -2.743, -12.564], [-3.841, -10.904, -12.51], [-3.619, -8.135, -12.473], [-1.246, -9.534, -12.382], [-5.152, -1.415, -12.365], [-3.134, -5.391, -12.379], [-1.294, -2.176, -10.546], [-3.763, -6.54, -10.545], [-1.252, -10.893, -10.538], [-1.242, -6.545, -10.541], [-2.549, -4.335, -10.556], [-5.058, -4.366, -10.532], [-2.486, -8.743, -10.52], [-5.02, -8.74, -10.522], [-3.777, -2.185, -10.535], [-3.776, -10.907, -10.491], [-3.76, -8.001, -10.07], [-5.041, -1.454, -10.054], [-5.033, -5.818, -10.059], [-1.28, -3.632, -10.051], [-2.504, -5.817, -10.056], [-1.241, -7.994, -10.044], [-5.022, -10.182, -10.028], [-3.804, -3.635, -10.035], [-2.516, -10.183, -10.022], [-2.53, -1.45, -10.014], [-5.028, -5.816, -8.485], [-5.041, -1.448, -8.482], [-1.268, -3.63, -8.484], [-2.516, -5.813, -8.486], [-3.768, -7.998, -8.467], [-1.248, -8.002, -8.477], [-5.034, -10.174, -8.47], [-2.525, -1.453, -8.465], [-3.792, -3.632, -8.476], [-2.512, -10.175, -8.467], [-1.258, -5.086, -7.983], [-3.776, -5.086, -7.977], [-5.028, -7.269, -7.978], [-2.511, -7.269, -7.98], [-5.045, -2.902, -7.972], [-2.527, -2.908, -7.967], [-3.779, -0.725, -7.96], [-1.263, -0.726, -7.961], [-3.772, -9.45, -7.965], [-1.254, -9.451, -7.958], [-1.259, -5.089, -6.433], [-3.775, -5.088, -6.43], [-2.522, -2.912, -6.425], [-2.514, -7.264, -6.426], [-5.032, -7.263, -6.424], [-1.257, -9.446, -6.415], [-5.041, -2.911, -6.426], [-1.259, -0.73, -6.419], [-3.78, -0.728, -6.417], [-3.773, -9.443, -6.416], [-3.781, -2.185, -5.912], [-1.262, -2.184, -5.91], [-5.037, -4.366, -5.914], [-3.776, -10.901, -5.912], [-2.517, -4.364, -5.912], [-3.774, -6.539, -5.912], [-5.033, -8.716, -5.911], [-2.514, -8.716, -5.908], [-1.261, -10.902, -5.908], [-1.257, -6.538, -5.911], [-1.26, -2.18, -4.369], [-5.036, -4.359, -4.37], [-3.779, -2.18, -4.37], [-2.52, -0.001, -4.369], [-5.034, -8.721, -4.368], [-2.517, -4.359, -4.368], [-3.776, -6.542, -4.368], [-1.258, -10.902, -4.368], [-2.516, -8.724, -4.364], [-1.257, -6.54, -4.365], [-5.036, -1.453, -3.854], [-2.519, -1.455, -3.855], [-5.035, -10.174, -3.854], [-1.258, -7.994, -3.855], [-2.518, -10.179, -3.854], [-3.775, -7.995, -3.855], [-5.034, -5.812, -3.856], [-2.518, -5.813, -3.856], [-3.777, -3.633, -3.855], [-1.259, -3.632, -3.855], [-5.036, -1.454, -2.313], [-2.518, -1.454, -2.313], [-5.036, -10.175, -2.313], [-1.259, -7.995, -2.313], [-2.518, -10.175, -2.313], [-3.777, -7.995, -2.313], [-5.036, -5.814, -2.313], [-2.518, -5.814, -2.313], [-3.777, -3.634, -2.313], [-1.259, -3.634, -2.313], [-3.777, -0.727, -1.799], [-1.259, -0.727, -1.799], [-3.777, -9.448, -1.799], [-5.036, -7.268, -1.799], [-1.259, -9.448, -1.799], [-2.518, -7.268, -1.799], [-3.777, -5.088, -1.799], [-1.259, -5.088, -1.799], [-2.518, -2.907, -1.799], [-5.036, -2.907, -1.799], [-3.777, -0.727, -0.257], [-1.259, -0.727, -0.257], [-3.777, -9.448, -0.257], [-5.036, -7.268, -0.257], [-1.259, -9.448, -0.257], [-2.518, -7.268, -0.257], [-3.777, -5.088, -0.257], [-1.259, -5.088, -0.257], [-2.518, -2.907, -0.257], [-5.036, -2.907, -0.257], [-3.777, -10.902, 0.257], [-1.259, -10.902, 0.257], [-2.518, -8.722, 0.257], [-3.777, -6.541, 0.257], [-5.036, -8.722, 0.257], [-1.259, -6.541, 0.257], [-2.518, -4.361, 0.257], [-5.036, -4.361, 0.257], [-1.259, -2.18, 0.257], [-3.777, -2.18, 0.257], [-3.777, -10.902, 1.799], [-1.259, -10.902, 1.799], [-2.518, -8.722, 1.799], [-3.777, -6.541, 1.799], [-5.036, -8.722, 1.799], [-1.259, -6.541, 1.799], [-2.518, -4.361, 1.799], [-5.036, -4.361, 1.799], [-1.259, -2.18, 1.799], [-3.777, -2.18, 1.799], [-2.518, -10.175, 2.313], [-5.036, -10.175, 2.313], [-1.259, -7.995, 2.313], [-2.518, -5.814, 2.313], [-3.777, -7.995, 2.313], [-5.036, -5.814, 2.313], [-1.259, -3.634, 2.313], [-3.777, -3.634, 2.313], [-5.036, -1.454, 2.313], [-2.518, -1.454, 2.313], [-2.52, -10.174, 3.859], [-5.038, -10.177, 3.857], [-1.261, -7.995, 3.855], [-2.514, -5.816, 3.852], [-3.779, -7.996, 3.855], [-5.037, -5.813, 3.855], [-1.256, -3.632, 3.854], [-3.774, -3.636, 3.854], [-5.036, -1.454, 3.856], [-2.516, -1.454, 3.858], [-1.259, -5.085, 4.367], [-2.52, -7.269, 4.365], [-5.031, -2.906, 4.367], [-3.782, -9.448, 4.366], [-5.037, -7.269, 4.365], [-3.772, -5.09, 4.365], [-2.515, -2.909, 4.37], [-3.777, -0.728, 4.369], [-1.26, -9.448, 4.369], [-1.259, -0.725, 4.37], [-2.52, -7.27, 5.907], [-5.027, -2.902, 5.909], [-1.255, -5.086, 5.909], [-3.773, -5.087, 5.909], [-5.041, -7.272, 5.915], [-3.776, -0.728, 5.916], [-3.783, -9.452, 5.919], [-2.508, -2.903, 5.916], [-1.269, -9.452, 5.923], [-1.26, -0.724, 5.92], [-1.263, -6.54, 6.412], [-5.028, -4.357, 6.408], [-3.777, -6.544, 6.41], [-5.045, -8.727, 6.41], [-3.763, -2.18, 6.423], [-2.529, -8.719, 6.425], [-1.248, -2.178, 6.428], [-2.511, -4.358, 6.424], [-0.0, -0.005, 6.431], [-3.785, -10.902, 6.431], [-5.024, -4.366, 7.957], [-1.26, -6.534, 7.967], [-3.789, -6.534, 7.969], [-3.75, -2.182, 7.98], [-1.239, -2.184, 7.996], [-2.536, -8.721, 7.991], [-1.273, -10.9, 8.001], [-2.52, 0.002, 8.005], [-2.512, -4.362, 7.997], [-5.053, -8.716, 8.014], [-5.035, -5.811, 8.435], [-3.777, -3.632, 8.479], [-3.794, -7.975, 8.466], [-1.224, -3.64, 8.49], [-2.496, -1.451, 8.477], [-1.291, -7.973, 8.465], [-5.049, -10.177, 8.489], [-5.005, -1.48, 8.499], [-2.524, -5.824, 8.483], [-2.536, -10.171, 8.485], [-4.419, -0.425, 10.322], [-2.402, -4.401, 10.309], [-2.531, -7.184, 10.326], [-5.193, -8.583, 10.417], [-4.972, -5.814, 10.454], [-4.874, -3.073, 10.508], [-2.835, -9.882, 10.509], [-2.144, -1.722, 10.539], [-1.42, -5.877, 12.688], [-0.794, -0.407, 12.72], [-3.802, -4.514, 12.66], [-4.06, -7.235, 12.657], [-4.39, -9.984, 12.701], [-1.702, -8.595, 12.694], [-1.177, -3.153, 12.747], [-3.558, -1.806, 12.747], [-5.502, -7.281, 14.958], [-4.926, -1.84, 15.027], [-2.571, -3.202, 15.026], [-3.159, -8.651, 14.993], [-2.864, -5.923, 14.971], [-2.25, -0.479, 14.998], [-5.24, -4.56, 14.998], [-5.853, -10.002, 15.012], [-1.614, -4.616, 17.29], [-2.259, -10.076, 17.276], [-3.695, -0.525, 17.295], [-4.282, -5.974, 17.262], [-3.99, -3.253, 17.318], [-4.604, -8.697, 17.29], [-1.352, -1.895, 17.33], [-1.928, -7.336, 17.261]]}}, {"contact_face": "(101)", "contact_strains_percent": [3.8, -2.1], "area_angstrom2": 54.9, "formula": "C182Al36Nb9", "electron_barrier_eV": 4.53, "hole_barrier_eV": 0.76, "interface_energy_J_per_m2": 3.64, "k_mesh": [6, 4, 1], "largest_force_eV_per_angstrom": 0.263, "relaxation_settled": true, "thickest_mixed_layer_angstrom": 0.2, "contact_atoms": 45, "contact_atoms_over_3.6_angstrom_from_the_semiconductors": 23, "structure_from_the_learned_potential": {"lattice_angstrom": [[-5.035, 0.0, 0.0], [-1.259, -10.902, 0.0], [-1.703, 1.907, 32.067]], "species": ["Nb", "Nb", "Nb", "Al", "Al", "Al", "Al", "Al", "Al", "Al", "C", "Al", "Al", "C", "C", "C", "C", "C", "C", "C", "C", "C", "C", "C", "C", "C", "C", "C", "C", "C", "C", "C", "C", "C", "C", "C", "C", "C", "C", "C", "C", "C", "C", "C", "C", "C", "C", "C", "C", "C", "C", "C", "C", "C", "C", "C", "C", "C", "C", "C", "C", "C", "C", "C", "C", "C", "C", "C", "C", "C", "C", "C", "C", "C", "C", "C", "C", "C", "C", "C", "C", "C", "C", "C", "C", "C", "C", "C", "C", "C", "C", "C", "C", "C", "C", "C", "C", "C", "C", "C", "C", "C", "C", "C", "C", "C", "C", "C", "C", "C", "C", "C", "C", "C", "C", "C", "C", "C", "C", "C", "C", "C", "C", "C", "C", "C", "C", "C", "C", "C", "C", "C", "C", "C", "C", "C", "C", "C", "C", "C", "C", "C", "C", "C", "C", "C", "C", "C", "C", "C", "C", "C", "C", "C", "C", "C", "C", "C", "C", "C", "C", "C", "C", "C", "C", "C", "C", "C", "C", "C", "C", "C", "C", "C", "C", "C", "C", "C", "C", "C", "C", "C", "C", "C", "C", "C", "C", "C", "C", "C", "C", "C", "C", "Al", "Al", "C", "Al", "Al", "Al", "Al", "Al", "Al", "Al", "Nb", "Nb", "Nb", "Al", "Al", "Al", "Al", "Al", "Al", "Al", "Al", "Al", "Nb", "Nb", "Nb", "Al", "Al", "Al", "Al", "Al", "Al", "Al", "Al", "Al"], "cartesian_positions_angstrom": [[-3.966, -0.388, -12.522], [-1.411, -7.66, -12.494], [-2.736, -4.068, -12.398], [-3.911, -6.638, -11.864], [-2.735, -10.264, -11.84], [-5.152, -2.811, -11.634], [-2.598, -1.982, -10.509], [-4.889, -8.966, -10.5], [-1.528, -5.687, -10.432], [-4.12, -4.602, -10.16], [-1.222, -3.648, -10.167], [-2.409, -8.254, -10.091], [-4.871, -0.298, -10.021], [-1.269, -3.628, -8.572], [-5.05, -5.807, -8.514], [-2.532, -1.459, -8.495], [-2.51, -5.828, -8.501], [-3.786, -8.019, -8.491], [-2.497, -10.17, -8.452], [-3.781, -3.625, -8.466], [-5.054, -10.163, -8.46], [-1.257, -8.025, -8.444], [-5.043, -1.455, -8.444], [-5.037, -7.266, -8.05], [-2.527, -2.91, -8.009], [-5.035, -2.9, -8.018], [-3.779, -9.46, -7.997], [-1.264, -5.096, -8.006], [-3.778, -5.096, -7.985], [-2.522, -7.279, -7.987], [-1.27, -0.73, -7.987], [-3.779, -0.729, -7.966], [-1.257, -9.45, -7.922], [-2.514, -2.903, -6.436], [-5.027, -7.282, -6.436], [-1.259, -5.082, -6.435], [-5.048, -2.898, -6.435], [-3.773, -9.462, -6.412], [-3.778, -5.096, -6.418], [-2.522, -7.276, -6.419], [-1.271, -0.72, -6.41], [-3.779, -0.722, -6.406], [-1.261, -9.46, -6.385], [-1.255, -6.546, -5.938], [-5.038, -4.355, -5.926], [-3.779, -2.181, -5.913], [-1.265, -2.174, -5.912], [-2.518, -4.358, -5.926], [-3.778, -6.549, -5.917], [-5.034, -8.735, -5.903], [-2.52, -8.727, -5.898], [-6.302, -10.91, -5.884], [-3.784, -10.907, -5.888], [-1.252, -6.536, -4.384], [-5.039, -4.359, -4.378], [-3.781, -2.191, -4.366], [-1.26, -2.185, -4.37], [-2.515, -4.371, -4.379], [-3.78, -6.54, -4.373], [-5.033, -8.714, -4.362], [-2.518, -8.718, -4.359], [-5.038, -0.004, -4.351], [-3.778, -10.906, -4.352], [-5.038, -1.458, -3.853], [-2.52, -1.463, -3.855], [-5.036, -10.172, -3.852], [-1.258, -7.987, -3.855], [-2.521, -10.174, -3.849], [-3.776, -7.99, -3.851], [-5.034, -5.811, -3.856], [-2.516, -5.821, -3.859], [-3.773, -3.646, -3.858], [-1.264, -3.637, -3.856], [-5.036, -1.454, -2.313], [-2.518, -1.454, -2.313], [-5.036, -10.175, -2.313], [-1.259, -7.995, -2.313], [-2.518, -10.175, -2.313], [-3.777, -7.995, -2.313], [-5.036, -5.814, -2.313], [-2.518, -5.814, -2.313], [-3.777, -3.634, -2.313], [-1.259, -3.634, -2.313], [-3.777, -0.727, -1.799], [-1.259, -0.727, -1.799], [-3.777, -9.448, -1.799], [-5.036, -7.268, -1.799], [-1.259, -9.448, -1.799], [-2.518, -7.268, -1.799], [-3.777, -5.088, -1.799], [-1.259, -5.088, -1.799], [-2.518, -2.907, -1.799], [-5.036, -2.907, -1.799], [-3.777, -0.727, -0.257], [-1.259, -0.727, -0.257], [-3.777, -9.448, -0.257], [-5.036, -7.268, -0.257], [-1.259, -9.448, -0.257], [-2.518, -7.268, -0.257], [-3.777, -5.088, -0.257], [-1.259, -5.088, -0.257], [-2.518, -2.907, -0.257], [-5.036, -2.907, -0.257], [-3.777, -10.902, 0.257], [-1.259, -10.902, 0.257], [-2.518, -8.722, 0.257], [-3.777, -6.541, 0.257], [-5.036, -8.722, 0.257], [-1.259, -6.541, 0.257], [-2.518, -4.361, 0.257], [-5.036, -4.361, 0.257], [-1.259, -2.18, 0.257], [-3.777, -2.18, 0.257], [-3.777, -10.902, 1.799], [-1.259, -10.902, 1.799], [-2.518, -8.722, 1.799], [-3.777, -6.541, 1.799], [-5.036, -8.722, 1.799], [-1.259, -6.541, 1.799], [-2.518, -4.361, 1.799], [-5.036, -4.361, 1.799], [-1.259, -2.18, 1.799], [-3.777, -2.18, 1.799], [-2.518, -10.175, 2.313], [-5.036, -10.175, 2.313], [-1.259, -7.995, 2.313], [-2.518, -5.814, 2.313], [-3.777, -7.995, 2.313], [-5.036, -5.814, 2.313], [-1.259, -3.634, 2.313], [-3.777, -3.634, 2.313], [-5.036, -1.454, 2.313], [-2.518, -1.454, 2.313], [-2.519, -10.179, 3.848], [-5.037, -10.171, 3.856], [-1.256, -8.0, 3.85], [-2.523, -5.819, 3.853], [-3.78, -7.993, 3.848], [-5.033, -5.813, 3.855], [-1.263, -3.637, 3.858], [-3.777, -3.632, 3.856], [-5.036, -1.448, 3.857], [-2.523, -1.454, 3.858], [-2.516, -7.276, 4.359], [-1.267, -9.454, 4.363], [-3.772, -9.448, 4.363], [-1.263, -0.727, 4.364], [-3.776, -5.084, 4.365], [-5.038, -2.905, 4.368], [-1.262, -5.092, 4.367], [-5.038, -7.264, 4.359], [-2.52, -2.906, 4.373], [-3.778, -0.722, 4.373], [-2.52, -7.275, 5.896], [-3.779, -9.448, 5.902], [-1.266, -9.451, 5.904], [-5.033, -7.26, 5.893], [-3.781, -5.085, 5.907], [-1.264, -0.734, 5.908], [-5.037, -2.906, 5.918], [-1.255, -5.09, 5.916], [-2.526, -2.912, 5.918], [-3.785, -0.724, 5.926], [-5.042, -8.715, 6.378], [-1.267, -6.55, 6.406], [-1.268, -2.181, 6.417], [-3.767, -6.54, 6.404], [-3.773, -10.902, 6.412], [-2.522, -8.72, 6.41], [-3.779, -2.184, 6.433], [-0.015, -0.002, 6.435], [-2.524, -4.367, 6.427], [-5.029, -4.358, 6.432], [-5.047, -8.726, 7.914], [-1.264, -6.549, 7.968], [-3.771, -6.546, 7.977], [-3.782, -10.893, 7.981], [-1.261, -2.179, 7.983], [-3.783, -2.185, 8.006], [-2.526, -8.71, 7.992], [-2.511, -4.373, 8.002], [-5.037, -4.379, 8.014], [-6.308, -10.91, 8.049], [-5.034, -5.826, 8.436], [-1.249, -8.017, 8.461], [-5.05, -10.149, 8.446], [-3.808, -8.006, 8.447], [-1.258, -3.651, 8.455], [-2.519, -10.151, 8.486], [-2.512, -5.82, 8.495], [-5.028, -1.464, 8.51], [-2.535, -1.447, 8.492], [-3.766, -3.657, 8.57], [-5.178, -6.992, 10.012], [-3.884, -9.962, 10.092], [-3.828, -3.628, 10.162], [-0.907, -2.694, 10.157], [-3.507, -1.606, 10.438], [-1.404, -9.217, 10.5], [-2.442, -5.327, 10.516], [-4.918, -4.499, 11.624], [-3.56, -7.947, 11.845], [-1.111, -0.659, 11.873], [-2.3, -3.238, 12.4], [-4.872, -10.547, 12.499], [-1.063, -6.927, 12.519], [-3.501, -5.815, 13.427], [-2.256, -9.502, 13.526], [-4.79, -2.306, 13.374], [-4.738, -8.455, 14.315], [-2.249, -1.202, 14.293], [-0.967, -4.776, 14.245], [-2.165, -7.344, 15.173], [-4.689, -0.173, 15.16], [-3.415, -3.722, 15.137], [-4.63, -6.293, 15.996], [-3.363, -10.01, 16.067], [-0.85, -2.702, 16.032], [-2.043, -5.23, 16.903], [-5.828, -8.956, 16.888], [-3.318, -1.681, 16.926], [-3.254, -7.846, 17.752], [-0.724, -0.624, 17.815], [-4.478, -4.198, 17.772], [-5.735, -6.798, 18.542], [-4.49, -10.485, 18.633], [-1.946, -3.099, 18.69]]}, "structure_relaxed_in_r2scan": {"lattice_angstrom": [[-5.035, 0.0, 0.0], [-1.259, -10.902, 0.0], [-1.571, 1.887, 32.106]], "species": ["Nb", "Nb", "Nb", "Al", "Al", "Al", "Al", "Al", "Al", "Al", "C", "Al", "Al", "C", "C", "C", "C", "C", "C", "C", "C", "C", "C", "C", "C", "C", "C", "C", "C", "C", "C", "C", "C", "C", "C", "C", "C", "C", "C", "C", "C", "C", "C", "C", "C", "C", "C", "C", "C", "C", "C", "C", "C", "C", "C", "C", "C", "C", "C", "C", "C", "C", "C", "C", "C", "C", "C", "C", "C", "C", "C", "C", "C", "C", "C", "C", "C", "C", "C", "C", "C", "C", "C", "C", "C", "C", "C", "C", "C", "C", "C", "C", "C", "C", "C", "C", "C", "C", "C", "C", "C", "C", "C", "C", "C", "C", "C", "C", "C", "C", "C", "C", "C", "C", "C", "C", "C", "C", "C", "C", "C", "C", "C", "C", "C", "C", "C", "C", "C", "C", "C", "C", "C", "C", "C", "C", "C", "C", "C", "C", "C", "C", "C", "C", "C", "C", "C", "C", "C", "C", "C", "C", "C", "C", "C", "C", "C", "C", "C", "C", "C", "C", "C", "C", "C", "C", "C", "C", "C", "C", "C", "C", "C", "C", "C", "C", "C", "C", "C", "C", "C", "C", "C", "C", "C", "C", "C", "C", "C", "C", "C", "C", "C", "Al", "Al", "C", "Al", "Al", "Al", "Al", "Al", "Al", "Al", "Nb", "Nb", "Nb", "Al", "Al", "Al", "Al", "Al", "Al", "Al", "Al", "Al", "Nb", "Nb", "Nb", "Al", "Al", "Al", "Al", "Al", "Al", "Al", "Al", "Al"], "cartesian_positions_angstrom": [[-4.039, -0.355, -12.566], [-1.52, -7.633, -12.543], [-2.835, -4.052, -12.484], [-4.001, -6.604, -11.823], [-2.742, -10.263, -11.794], [-5.209, -2.783, -11.71], [-2.68, -2.139, -10.424], [-4.922, -9.004, -10.598], [-1.681, -5.668, -10.449], [-4.304, -4.539, -10.124], [-1.217, -3.664, -10.199], [-2.391, -8.244, -10.078], [-4.779, -0.358, -10.025], [-1.269, -3.621, -8.544], [-5.032, -5.8, -8.508], [-2.523, -1.454, -8.488], [-2.496, -5.823, -8.498], [-3.777, -8.017, -8.486], [-2.5, -10.177, -8.443], [-3.769, -3.623, -8.467], [-5.054, -10.157, -8.469], [-1.255, -8.025, -8.453], [-5.032, -1.453, -8.444], [-5.028, -7.267, -8.052], [-2.522, -2.904, -7.987], [-5.033, -2.9, -8.01], [-3.774, -9.46, -8.005], [-1.248, -5.082, -7.993], [-3.758, -5.097, -7.972], [-2.51, -7.265, -7.968], [-1.265, -0.729, -7.986], [-3.767, -0.728, -7.952], [-1.258, -9.452, -7.925], [-2.516, -2.912, -6.429], [-5.032, -7.26, -6.445], [-1.255, -5.075, -6.433], [-5.047, -2.907, -6.438], [-3.779, -9.454, -6.416], [-3.773, -5.091, -6.422], [-2.525, -7.266, -6.418], [-1.268, -0.728, -6.416], [-3.775, -0.725, -6.413], [-1.262, -9.452, -6.392], [-1.258, -6.534, -5.928], [-5.034, -4.358, -5.915], [-3.78, -2.183, -5.918], [-1.264, -2.184, -5.914], [-2.515, -4.362, -5.908], [-3.779, -6.54, -5.911], [-5.034, -8.713, -5.92], [-2.524, -8.72, -5.906], [-6.299, -10.907, -5.902], [-3.779, -10.906, -5.904], [-1.259, -6.546, -4.376], [-5.038, -4.361, -4.368], [-3.781, -2.181, -4.37], [-1.262, -2.178, -4.37], [-2.519, -4.364, -4.363], [-3.782, -6.547, -4.366], [-5.037, -8.722, -4.372], [-2.522, -8.724, -4.365], [-5.039, -0.001, -4.366], [-3.778, -10.9, -4.365], [-5.039, -1.453, -3.854], [-2.521, -1.453, -3.855], [-5.037, -10.176, -3.852], [-1.26, -7.998, -3.856], [-2.52, -10.177, -3.85], [-3.78, -8.0, -3.852], [-5.039, -5.816, -3.857], [-2.519, -5.82, -3.858], [-3.779, -3.633, -3.857], [-1.262, -3.632, -3.855], [-5.036, -1.454, -2.313], [-2.518, -1.454, -2.313], [-5.036, -10.175, -2.313], [-1.259, -7.995, -2.313], [-2.518, -10.175, -2.313], [-3.777, -7.995, -2.313], [-5.036, -5.814, -2.313], [-2.518, -5.814, -2.313], [-3.777, -3.634, -2.313], [-1.259, -3.634, -2.313], [-3.777, -0.727, -1.799], [-1.259, -0.727, -1.799], [-3.777, -9.448, -1.799], [-5.036, -7.268, -1.799], [-1.259, -9.448, -1.799], [-2.518, -7.268, -1.799], [-3.777, -5.088, -1.799], [-1.259, -5.088, -1.799], [-2.518, -2.907, -1.799], [-5.036, -2.907, -1.799], [-3.777, -0.727, -0.257], [-1.259, -0.727, -0.257], [-3.777, -9.448, -0.257], [-5.036, -7.268, -0.257], [-1.259, -9.448, -0.257], [-2.518, -7.268, -0.257], [-3.777, -5.088, -0.257], [-1.259, -5.088, -0.257], [-2.518, -2.907, -0.257], [-5.036, -2.907, -0.257], [-3.777, -10.902, 0.257], [-1.259, -10.902, 0.257], [-2.518, -8.722, 0.257], [-3.777, -6.541, 0.257], [-5.036, -8.722, 0.257], [-1.259, -6.541, 0.257], [-2.518, -4.361, 0.257], [-5.036, -4.361, 0.257], [-1.259, -2.18, 0.257], [-3.777, -2.18, 0.257], [-3.777, -10.902, 1.799], [-1.259, -10.902, 1.799], [-2.518, -8.722, 1.799], [-3.777, -6.541, 1.799], [-5.036, -8.722, 1.799], [-1.259, -6.541, 1.799], [-2.518, -4.361, 1.799], [-5.036, -4.361, 1.799], [-1.259, -2.18, 1.799], [-3.777, -2.18, 1.799], [-2.518, -10.175, 2.313], [-5.036, -10.175, 2.313], [-1.259, -7.995, 2.313], [-2.518, -5.814, 2.313], [-3.777, -7.995, 2.313], [-5.036, -5.814, 2.313], [-1.259, -3.634, 2.313], [-3.777, -3.634, 2.313], [-5.036, -1.454, 2.313], [-2.518, -1.454, 2.313], [-2.516, -10.182, 3.852], [-5.036, -10.184, 3.857], [-1.261, -8.0, 3.853], [-2.521, -5.812, 3.855], [-3.78, -8.0, 3.85], [-5.037, -5.815, 3.854], [-1.264, -3.631, 3.857], [-3.777, -3.635, 3.855], [-5.036, -1.458, 3.857], [-2.519, -1.454, 3.857], [-2.521, -7.271, 4.355], [-1.26, -9.456, 4.364], [-3.774, -9.455, 4.361], [-1.257, -0.73, 4.371], [-3.78, -5.087, 4.371], [-5.037, -2.911, 4.372], [-1.26, -5.084, 4.367], [-5.037, -7.268, 4.361], [-2.523, -2.906, 4.373], [-3.78, -0.733, 4.38], [-2.514, -7.272, 5.896], [-3.774, -9.449, 5.902], [-1.26, -9.454, 5.913], [-5.032, -7.266, 5.897], [-3.77, -5.09, 5.916], [-1.257, -0.724, 5.915], [-5.037, -2.912, 5.92], [-1.256, -5.086, 5.916], [-2.52, -2.905, 5.917], [-3.782, -0.729, 5.932], [-5.034, -8.719, 6.394], [-1.262, -6.547, 6.408], [-1.261, -2.174, 6.422], [-3.765, -6.548, 6.412], [-3.771, -10.901, 6.419], [-2.517, -8.721, 6.415], [-3.781, -2.19, 6.435], [-0.006, -0.001, 6.448], [-2.521, -4.357, 6.429], [-5.023, -4.364, 6.435], [-5.032, -8.718, 7.927], [-1.269, -6.542, 7.948], [-3.766, -6.541, 7.982], [-3.779, -10.907, 7.969], [-1.274, -2.176, 7.972], [-3.787, -2.189, 7.995], [-2.517, -8.707, 8.004], [-2.51, -4.368, 7.988], [-5.036, -4.376, 8.008], [-6.299, -10.903, 8.055], [-5.037, -5.823, 8.442], [-1.237, -8.013, 8.47], [-5.036, -10.145, 8.453], [-3.791, -7.993, 8.443], [-1.263, -3.649, 8.467], [-2.514, -10.15, 8.486], [-2.51, -5.818, 8.491], [-5.039, -1.469, 8.508], [-2.536, -1.448, 8.496], [-3.765, -3.653, 8.541], [-5.287, -6.915, 10.023], [-3.901, -9.944, 10.082], [-3.816, -3.61, 10.197], [-0.731, -2.736, 10.124], [-3.352, -1.609, 10.451], [-1.37, -9.169, 10.589], [-2.362, -5.148, 10.433], [-4.866, -4.492, 11.708], [-3.556, -7.917, 11.79], [-1.034, -0.672, 11.823], [-2.204, -3.224, 12.482], [-4.776, -10.546, 12.542], [-1.002, -6.92, 12.562], [-3.434, -5.839, 13.439], [-2.185, -9.484, 13.465], [-4.704, -2.277, 13.396], [-4.67, -8.439, 14.321], [-2.166, -1.192, 14.308], [-0.894, -4.777, 14.281], [-2.105, -7.363, 15.196], [-4.632, -0.142, 15.178], [-3.358, -3.728, 15.185], [-4.56, -6.306, 16.038], [-3.31, -9.986, 16.064], [-0.788, -2.695, 16.052], [-1.98, -5.248, 16.925], [-5.766, -8.929, 16.907], [-3.254, -1.662, 16.919], [-3.202, -7.853, 17.782], [-0.683, -0.613, 17.823], [-4.446, -4.199, 17.796], [-5.686, -6.807, 18.637], [-4.437, -10.454, 18.664], [-1.908, -3.114, 18.709]]}}], "notes_on_the_results": {"notes": ["the search could add or remove atoms at the chemical potentials given, as if from a reservoir, and the interface energy includes what that gained; had the two crystals been their only source, with pure elements left over, the same cells would give 3.63 J/m², or less if those elements reacted in turn"]}, "run_times": ["structure search with the learned potential PET-MAD, 4 runs (226 to 267 atoms): 857 to 1,496 s each on 16 vCPUs (AMD EPYC, Intel Xeon).", "r²SCAN relaxation in our DFT code, 4 runs (226 to 267 atoms): 352 to 540 s each on 16 vCPUs (AMD EPYC).", "r²SCAN single point in our DFT code (267 atoms): 779 s on 16 vCPUs (AMD EPYC).", "r²SCAN single point in our DFT code, 3 runs (226 to 248 atoms): 149 to 236 s each on 16 vCPUs (AMD EPYC, Intel Xeon)."]}